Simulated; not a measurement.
{"formula": "Eu2Be2SiO7", "space_group": "P-42_1m", "property": "Bader charges", "method": {"name": "r²SCAN, with Bader's analysis of the density", "program": "our DFT code", "known_error": "In our tests on over 100 crystals, our DFT code's and VASP's mean charges of an element differed by 0.01 e in the median, and by about 0.3 e at most, in perchlorates, where our DFT code's match a calculation with all the electrons."}, "notes": ["Sites are numbered by element in the order of the structure's list, and are given only where an element's atoms differ by 0.05 e or more.", "A Bader charge is not an oxidation state: in a salt it's usually smaller, and in an alloy it also counts how the atoms share the space.", "Our own script averages the atoms' charges, and gives any maximum of the density on a bond between two like atoms of a non-metal or metalloid to those atoms.", "The remaining notes are on the crystal's structure and ground state.", "r²SCAN puts Eu's filled 4f levels too high, which narrows the gap of a compound of divalent Eu or closes it, and its volume can be 5% too small. It also binds trivalent Eu too weakly, by about 0.6 eV for each Eu atom beyond its usual error, in our test against measurement.", "Beside the open 4f shell of trivalent Ce, Eu or Yb, the gap in r²SCAN usually opens at the 4f levels, and was 4 to 8 times too narrow in our tests on five oxides.", "r²SCAN can choose the wrong magnetic order, or give one to a crystal that really has none."], "caution": "The crystal's structure or ground state is in some doubt; see the notes after the results.", "structure": {"cell": {"a": 7.378, "c": 4.833}, "sites": [["Eu", "4e", 0.1604, 0.6604, 0.4941], ["Be", "4e", 0.3639, 0.8639, 0.0396], ["Si", "2a", 0, 0, 0], ["O", "2c", 0, 0.5, 0.8267], ["O", "4e", 0.3587, 0.8587, 0.711], ["O", "8f", 0.0802, 0.1631, 0.8073]], "relaxed_in": "r²SCAN", "starting_structure": "a calculated one from the Alexandria database"}, "values": {"mean_charges_e": {"Eu": 2.14, "Be": 1.76, "Si": 3.32, "O": -1.59}, "charges_of_unlike_sites_e": {"O1": -1.59, "O2": -1.47, "O3": -1.65}, "mean_basin_volumes_Å3": {"Eu": 14.8, "Be": 1.4, "Si": 2.7, "O": 13.8}}, "ground_state": {"method": "r²SCAN", "program": "our DFT code", "energy_above_hull_meV_per_atom": 0, "magnetic_order": "ferromagnetic", "kind_of_order_is_decided_in_this_method": false}, "notes_on_the_results": {"notes": ["The remaining notes are on the crystal's structure and ground state.", "Its Eu has a moment of about 6 μB, which marks it as trivalent, or nearly so. The real trivalent ion has no moment in its ground state, since its orbital moment, which is left out here, cancels its spin. r²SCAN also puts its one empty majority-spin 4f level at or just above the Fermi level, which closes any real gap or makes it far too narrow.", "The magnetic order is undecided, since the lowest states are too close to rank with confidence.", "The gap depends on the order: in r²SCAN and on the same k-points, another state, with a net moment of 6.0 μB per formula unit, has a gap that is 0.30 eV wider."]}, "run_times": {"this_property": ["Our DFT code, r²SCAN single point with Bader charges (24 atoms, 144 k-points, spin-polarised): 77 s on 16 vCPUs (Intel Xeon)."]}}